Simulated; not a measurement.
{"formula": "Mg14CrSb", "space_group": "P-6m2", "property": "magnetic ground state among collinear orders", "method": {"name": "r²SCAN", "program": "dft", "known_error": "On metals of V to Ni other than oxides and halides in our tests, it told rightly whether a magnet has a net moment or is an antiferromagnet in 82 of 96, made strong magnets' net moments 14% too large on average, and gave moments to 13 of 22 that have no magnetic order. Its competing phases and elements may have used any of our builds. Put on one zero, their energies agreed within 0.13 meV per atom in nine of ten, but about one magnetic run in fifty ended in another state."}, "notes": ["The moments are spins alone, and a site's is that within a sphere whose radius is about 0.4 of its atom's shortest bond.", "A label such as Mg2 counts that element's sites, in the structure's order.", "The values with spin–orbit coupling rest on a further run, with no atom moved and the spins started along c. All the others leave it out.", "r²SCAN puts the magnetic metals Cr, Fe and Co too low in energy beside many of their compounds, so one that has been made can seem unstable, most of all where that element is among its competing phases.", "Plain r²SCAN's moments in the antiferromagnetic metals that we tested were about right where the measured ones are large, but 1 to 2 μB too high where those are about 2 μB or less. Plain r²SCAN also gives moments, small or large, to many metals that have no magnetic order."], "caution": "Some of these results are doubtful; see the notes after them.", "structure": {"cell": {"a": 6.317, "c": 10.204}, "sites": [["Mg", "2g", 0, 0, 0.2501], ["Mg", "3j", 0.8336, 0.1664, 0], ["Mg", "3k", 0.834, 0.166, 0.5], ["Mg", "6n", 0.4992, 0.5008, 0.245], ["Cr", "1c", "1/3", "2/3", 0], ["Sb", "1d", "1/3", "2/3", 0.5]], "relaxed_in": "r²SCAN", "starting_structure": "a calculated one from the Alexandria database"}, "values": {"magnetic_order": "antiferromagnetic", "kind_of_order_is_decided_in_this_method": true, "net_moment_μB_per_formula_unit": 0.0, "site_moments_μB": {"Mg2": [0.03, -0.03, 0.0], "Mg3": [0.03, -0.03, 0.0], "Cr": [4.09, -4.09]}, "with_spin_orbit": {"sizes_of_spin_moments_μB": {"Cr": 4.09}}, "without_it_on_the_same_k_points": {"sizes_of_spin_moments_μB": {"Cr": 4.09}}, "list_of_orders": [{"order": "the ground state's order (spins opposed in 2/3 of the Cr–Cr pairs at 6.31 Å and none at 10.22 Å)", "energy_meV_per_magnetic_atom": -38}, {"order": "spins opposed in 2/3 of the Cr–Cr pairs at 6.31 Å and all at 10.22 Å", "energy_meV_per_magnetic_atom": -23}, {"order": "parallel spins", "energy_meV_per_magnetic_atom": 0}, {"order": "spins opposed in none of the Cr–Cr pairs at 6.31 Å and all at 10.22 Å", "energy_meV_per_magnetic_atom": 40}]}, "ground_state": {"method": "r²SCAN", "program": "dft", "energy_above_hull_meV_per_atom": 81}, "notes_on_the_results": {"notes": ["By their coarse meshes of k-points, the list's energies can be several meV off.", "Spins are opposed in 2/3 of the Cr–Cr pairs at 6.32 Å. The spins form alternating (100) layers, 5.5 Å apart. With its spins parallel, the net moment is 4.26 μB per formula unit, which counts the spin outside the spheres too.", "This is the lowest state found from four collinear starts. The list's distances and energies, per Cr, are from rougher runs with fewer k-points, on the structure relaxed from parallel spins. With the two compared states relaxed and with the full k-points, this state lies 42 meV per Cr below parallel spins.", "By our own fit to the orders' energies, the Cr–Cr pairs at 6.31 Å favour opposed spins, yet this order has 1/3 of them parallel. So a non-collinear order, which this search leaves out, is likely to be lower.", "In its magnetic order, a distortion strains the crystal by up to 0.3%, which is averaged out in the structure that is given."]}}